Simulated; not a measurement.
{"formula": "Hf3Ru5B2", "space_group": "P4/mbm", "property": "optical response and colour of a metal", "method": {"name": "r²SCAN", "program": "dft", "known_error": "In our tests on 21 metals, its reflectance near 633 nm missed the measured one by 4 percentage points in the median, but by 19 to 28 in copper, TiN and AuAl₂, and in an earlier test by 38 in VN."}, "notes": ["The spectrum is that of independent particles, without local fields or spin–orbit coupling. The free electrons' damping isn't calculated, but taken as 0.1 eV. The transitions between bands are smeared by 0.1 eV, and their lifetimes, which would smooth peaks and dips, are left out.", "A reflectance is a flat surface's at normal incidence, and the colour is that of its mirror reflection in daylight. They and ε are means over polarisations. The film is free-standing and has that mean ε, and the sunlight is AM1.5G. The sphere is far smaller than the wavelength, and a value for a range is a mean over photon energy.", "The lowest plasmon is taken as the first energy at which ε₁ rises through zero with an ε₂ under 2, or under 5 if that zero is sharp. The strongest peak of energy loss can lie far higher. Over 8 eV ε₁ often grazes zero, so the plasmon can be many eV wide, and another zero could have counted. Its energy hasn't been tested against measurement."], "values": {"unscreened_plasma_energy_of_free_electrons_eV": 3.38, "least_unscreened_plasma_energy_over_polarisations_eV": 3.13, "polarisation_of_plasmon_and_onset": "along c", "lowest_plasmon_eV": 15.63, "interband_onset_eV": null, "reflectance_percent": {"450 nm": 54, "550 nm": 49, "633 nm": 46, "650 nm": 46}, "permittivity_at_633_nm": {"ε1": 15, "ε2": 18}, "interband_ε2": {"0.5 eV": 38, "0.75 eV": 40, "1 eV": 21, "1.25 eV": 17, "1.5 eV": 13, "2 eV": 18, "3 eV": 25, "5 eV": 13}, "colour_CIELAB": {"L*": 76, "a*": 0, "b*": -5, "C*": 5}, "sunlight_absorbed_by_an_opaque_piece_percent": 49, "daylight_through_a_10_nm_film_percent": 21, "width_of_hyperbolic_range_eV": 0.0, "absorption_of_a_small_sphere_in_water_um2_per_um3": {"400 to 700 nm": 7.2, "700 to 1350 nm": 5.7}, "mean_interband_ε2_from_800_to_2500_nm": 24}, "structure": {"cell": {"a": 9.45, "c": 3.111}, "sites": [["Hf", "2a", 0, 0, 0], ["Hf", "4g", 0.1754, 0.6754, 0], ["Ru", "2c", 0, 0.5, 0.5], ["Ru", "8j", 0.0724, 0.2205, 0.5], ["B", "4g", 0.3783, 0.8783, 0]], "relaxed_in": "r²SCAN", "starting_structure": "a guess, made by putting other elements into another crystal's structure, and relaxing or resizing it with learned potentials"}, "ground_state": {"method": "r²SCAN", "program": "dft", "energy_above_hull_meV_per_atom": 0, "magnetic_order": "none"}, "notes_on_the_results": {"notes": ["The free electrons' plasma energy is 3.38 eV (3.1 across c and 3.8 along c). The plasmon is given for light polarised along c, where the crystal conducts best. That polarisation's ε₁ first rises through zero at 0.84 eV, but with an ε₂ of 15 that is too damped to count as a plasmon. The lowest zero that is sharp, or has little loss, is the plasmon at 15.63 eV.", "Up to 8 eV, the mean ε₂ of the transitions between bands has a local peak of 27 at 2.8 eV. For light polarised along c, the ε₂ of the transitions between bands is already over 1 at 0.3 eV, the lowest energy that is looked at, so no onset is given. A clear window, in which it stays under 1 just above the plasmon, is looked for only where the plasmon lies under 5 eV.", "At 633 nm, by axis, ε is 16 + 10i across c and 15 + 33i along c. Depending on the polarisation, it reflects 41% across c and 57% along c, a contrast of 17 points by the unrounded values.", "Between 0.5 and 5 eV, a small sphere of it in water absorbs with its most prominent peak at 1.44 eV, where its cross-section for each volume is 9.4 μm² per μm³ and ε is 0.29 + 10i for the polarisation that absorbs most. By 5 eV that cross-section has risen further, to 35. The sphere's plasmon needs ε₁ near −3.5 and a small ε₂.", "From 4.62 eV to 5.55 eV, ε₁ is negative for one polarisation and positive for another, and that is the widest of several such stretches. But to count as hyperbolic it has to be larger in size than ε₂ in both, and no such range is 0.05 eV wide. Within that stretch it comes nearest at 5.16 eV, where ε is −0.91 + 13i across c and 3.2 + 15i along c."]}, "run_times": {"this_property": ["r²SCAN single point with independent-particle optics (20 atoms, 224 k-points, 112-point k-mesh for the optics, 332 bands, k·p interpolation between the k-points): 11 min on 4 vCPUs (Intel Xeon)."]}}